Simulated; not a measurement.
{"formula": "RbMoO2F3", "space_group": "Imma", "property": "effective masses", "method": {"name": "r²SCAN without spin–orbit coupling or phonons, as the bare bands' conductivity masses, averaged over each edge's carriers at 300 K", "program": "The DFT code and BoltzTraP2 26.3.1"}, "notes": ["A carrier's mass is the harmonic mean over directions.", "The distance to the next band is the least at one k-point, among the states within 0.1 eV of the edge.", "Values are capped at 50 mₑ. A heavier mass is only rough, and the interpolation's noise can make it far too light.", "Coordinates of k are in the reciprocal axes of the conventional cell.", "The remaining notes are on the crystal's structure and ground state.", "In a wide-gap oxide of Ti, V, Nb, Ta, Mo or W, the gap in r²SCAN is typically 0 to 15% below the measured edge of absorption, by our tests."], "caution": "Some of these results are doubtful; see the notes after them.", "values": {"electron_mass_mₑ": 4.2, "electron_masses_by_direction_mₑ": {"along b": 3.1, "along a": 3.1, "along c": 16}, "electron_density_of_states_mass_mₑ": 6.4, "effective_density_of_conduction_states_at_300_K_per_cm3": 4.1e+20, "conduction_bottom_at": "near k = (0, 0.42, 0)", "distance_to_the_next_conduction_band_eV": 0.05, "hole_mass_mₑ": 4.9, "hole_masses_by_direction_mₑ": {"along a": 1.7, "along c": "over 50", "along b": "over 50"}, "hole_density_of_states_mass_mₑ": 10, "effective_density_of_valence_states_at_300_K_per_cm3": 8e+20, "valence_top_at": "zone-boundary point k = (0, 0, 1)", "distance_to_the_next_valence_band_eV": 0.14}, "structure": {"cell": {"a": 5.518, "b": 6.337, "c": 13.496}, "sites": [["Rb", "4e", 0, 0.25, 0.6359], ["Mo", "4e", 0, 0.25, 0.1279], ["O", "8i", 0.2395, 0.25, 0.0493], ["F", "4c", 0.25, 0.25, 0.25], ["F", "8h", 0, 0.0428, 0.8377]], "relaxed_in": "r²SCAN", "starting_structure": "a calculated one from the Open Quantum Materials Database"}, "ground_state": {"method": "r²SCAN", "program": "dft", "energy_above_hull_meV_per_atom": 0, "magnetic_order": "none"}, "notes_on_the_results": {"notes": ["Holes, whose edge lies at the zone-boundary point k = (0, 0, 1): 1.67 mₑ along a, 64 along c and 300 along b, with a harmonic mean of 4.87. Their density-of-states mass, with all bands and valleys, is 10.0 mₑ. At the edge's own wavevector, the next band lies 0.26 eV lower. Among the states within 0.1 eV of the edge, that vertical distance falls to about 0.14 eV."], "on_the_method": {"known_error": "We have no test on bands as narrow as its electrons' and holes', whose masses depend strongly on the functional, and whose real carriers often hop as small polarons."}}, "run_times": {"this_property": ["r²SCAN single point with band energies (14 atoms, 48 k-points, bands at 48 k-points): 13 s on 4 vCPUs (Intel Xeon).", "r²SCAN single point with band energies, 4 runs (14 atoms, 48 k-points): from 13 s (bands at 251 k-points) to 26 s (bands at 320 k-points) on 16 vCPUs, summing to 71 s.", "BoltzTraP2, band interpolation and Boltzmann transport (14 atoms, 7 bands, 540 irreducible k-points): 5 s on 4 vCPUs (AMD EPYC).", "Together these used 20 vCPU-minutes."]}}